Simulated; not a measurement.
{"formula": "IrN2Cl4", "space_group": "P-1", "property": "band gap", "method": {"name": "HSE06, without phonons or spin–orbit coupling", "program": "The DFT code (and the DFT code for the ground state's spin–orbit coupling)", "known_error": "In our one test on a magnet of a 4d or 5d metal HSE06's gap was about 2 eV wider than the measured one, and in 44 magnetic insulators of 3d metals it missed by 0.7 eV on average."}, "notes": ["Whether the gap is direct is judged in the zone of the magnetic cell, which is 4 times as large as the crystal's primitive cell and folds its bands.", "HSE06 with spin–orbit coupling isn't set up here for magnets.", "Spin–orbit coupling, which is left out, may change this gap.", "An atomic sphere holds only a third to three quarters of a 4d or 5d ion's spin.", "The remaining notes are on the crystal's structure and ground state.", "The crystal's structure is within 0.1 Å of space group C2/m.", "The ground state's two gaps alone don't show whether spin–orbit coupling has inverted the bands.", "Without a U, r²SCAN+rVV10 can turn an insulating oxide or halide with moments into a metal.", "The magnetic orders were compared without spin–orbit coupling, which is strong on Ir, and can change which is lowest.", "r²SCAN+rVV10 can give a metal moments that are too large, or that the real one lacks, and can choose the wrong order."], "caution": "Some of these results are doubtful; see the notes after them.", "structure": {"cell": {"a": 3.48, "b": 6.122, "c": 7.711, "alpha": 79.32, "beta": 77.25, "gamma": 73.46}, "sites": [["Ir", "1a", 0, 0, 0], ["N", "2i", 0.0293, 0.521, 0.427], ["Cl", "2i", 0.1837, 0.9122, 0.714], ["Cl", "2i", 0.4035, 0.2652, 0.9258]], "relaxed_in": "r²SCAN+rVV10", "starting_structure": "a calculated one from the Alexandria database"}, "values": {"band_gap_eV": 1.06, "gap_type": "indirect", "least_direct_gap_eV": 1.15, "band_gap_with_spin_orbit_eV": null, "sizes_of_the_largest_moments_within_atomic_spheres_μB": {"Ir": 0.49, "Cl": 0.17}}, "ground_state": {"method": "r²SCAN+rVV10", "program": "The DFT code, and the DFT code for spin–orbit coupling, in r²SCAN's locally collinear form", "energy_above_hull_meV_per_atom": 26, "band_gap_eV": 0.0, "band_gap_with_spin_orbit_eV": 0.05, "magnetic_order": "antiferromagnetic", "kind_of_order_is_decided_in_this_method": false}, "notes_on_the_results": {"notes": ["HSE06's state is the lower of two that were found with the d or f orbitals filled differently, by 23 meV per atom.", "The structure was relaxed as a metal's, since r²SCAN+rVV10 leaves it no gap.", "The remaining notes are on the crystal's structure and ground state.", "The magnetic order is undecided, since the lowest states are too close to rank with confidence.", "In its magnetic order, a distortion shifts atoms by up to 0.02 Å, which is averaged out in the structure that is given.", "The run with the coupling has a gap of 0.05 eV, and the ground state has none without it, where one under 0.05 eV counts as none. The spins' common axis was held where it started, and another may be lower in energy. The DFT code warned that the run with the coupling may be on a saddle point, so there may be a lower state.", "With spin–orbit coupling, Ir's spin density can point many ways within each atom, and r²SCAN has no unique form for that. The run with it takes the locally collinear form, which follows the spin's direction at each point. The gap and Ir's spin can depend strongly on that choice, and on the code. The projected form, which is the DFT code's default and takes only the spin along one axis, tends to give narrower gaps, and the multicollinear form wider ones. None is known to be the most accurate."]}, "run_times": {"this_property": ["HSE06 single point with band energies, 3 runs (28 atoms, 18 k-points, spin-polarised): from 1.9 min (bands at 7 k-points) to 3.3 min (bands at 8 k-points) on 32 vCPUs, summing to 7.9 min.", "PBEsol+U single point, 6 runs (28 atoms, 6 k-points, spin-polarised): 20 to 55 s each on 4 vCPUs (Intel Xeon), summing to 4.0 min.", "PBEsol+U search for the lowest filling of the orbitals (28 atoms, 6 k-points, spin-polarised, light settings): 8.2 min on 4 vCPUs (Intel Xeon).", "Together these used 5.0 vCPU-hours."]}}